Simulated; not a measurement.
{"step": "AlH(CH3)2Cl* → AlH(CH3)Cl* + CH3*", "face": "Al₃Ta(110)", "about": "Part of a network of reactions for the thermal atomic layer deposition of Al3Ta on itself. The slab was cut from the crystal at rev-vdW-DF2's lattice (a = 3.846, c = 8.550 Å), and is 8.1 Å thick, with its lowest 57% of atoms held and Al outermost. In rev-vdW-DF2 it had the lowest surface energy of 23 endings of 9 low-index faces that aren't polar, each in its smallest cell, at chemical potentials midway between those of the film's equilibria with its two neighbouring solids. In rev-vdW-DF2's tests of this slab with Cl, CO and an adatom, a finer k-mesh than the energies' moved an energy of adsorption by up to 0.01 eV (0.7%), a wider cell (where the site was the same) by 0.01 eV (0.6%), and more held layers by 0.04 eV (2.3%), where the percentages are of those energies' mean size.", "method": "Plane-wave PAW DFT in our DFT code. rev-vdW-DF2 made the structures and vibrations, from starts that learned potentials proposed, and r²SCAN+rVV10, optB88-vdW and RPBE are single points on those structures. optB88-vdW is close kin to rev-vdW-DF2, so their agreement shows little, and RPBE has no dispersion, so it binds large fragments too weakly. A star marks what is adsorbed. Each fragment is alone in its cell on a clean face, where a film that grows is crowded and rough. Energies are electronic, with no zero-point energy unless they say so. The slab is Al66Ta18, with its lowest 48 atoms held, in a cell of 1.40 nm² by 25 Å, with a dipole correction. Its k-mesh is 2×2 shifted for structures and 3×3 for energies, which are extrapolated from a Gaussian smearing of 0.2 eV. Each energy had a search for lower electronic states. rev-vdW-DF2's also tested for a magnet, and the other methods have spin only where it found one. Wavenumbers are with the slab held still, so by the reduced mass the stretch of a bond to one of its atoms is too low, by up to about half where that atom is much the lighter. Reactants and products are each at their lowest found, and apart, from runs that aren't among those timed here. Atoms count as bonded within 1.22 times the sum of their covalent radii plus 0.1 Å, and hollows of different stacking aren't told apart.", "search": "The learned potential PET-MAD began 18 scans and 40 guesses with the bonds half made, and refined the lowest, which it also tried at 24 other places. Another learned potential climbed from 32 copies of the lowest tops. DFT tried 3 of the lowest paths, and a lower one may exist. Moves between sites and conformers are taken to be faster than the step. One calculator jumped between all these structures, which is the likely cause of any warning on its trajectory's energy.", "known_errors": ["Against 15 barriers of small molecules on Ru, Rh, Ir and NiAl, derived from measurements (three are those of functionals that match molecular beams, one of them RPBE), the mean absolute error was 0.41 eV (46% of the mean size) in rev-vdW-DF2, 0.50 (55%) in r²SCAN+rVV10, 0.35 (39%) in optB88-vdW and 0.16 (18%) in RPBE. On average rev-vdW-DF2 put the 7 from the gas 0.56 eV (77%) too low, the 5 splittings on the surface 0.29 eV (31%) too low and the 3 recombinations 0.28 eV (22%) too high. In rev-vdW-DF2, 29 differences between them of over 0.2 eV (0.87 on average) were 58% off, and 86% had the right sign. So rev-vdW-DF2 missed our pass mark (0.2 eV and 25%, with differences under 50% off and 85% right in sign). RPBE met it. Trends between faces are barely tested. No measured case had a halogen, a precursor or a large ligand, or was on Mo or a silicide.", "In all 26 whole reactions that were checked against tabulated enthalpies (of metal halides, carbonyls and RuO₄), all four methods put the way from the gaseous precursor to the film too far uphill, by a mean 1.6 to 1.9 eV a molecule (47% to 57% of the mean size). Their spread doesn't show this error, and how it's shared among the steps is unknown.", "A random 162 steps were searched again on PET-MAD alone, about three times as hard and from another seed. In rev-vdW-DF2 its top was over 0.1 eV lower (about 14% of a typical barrier) in 24, and that much higher in 11. Only 10 of the lower ones were converged saddles that lead to the products, and those were at most 0.5 eV lower.", "As a test of the program alone, VASP made r²SCAN+rVV10 single points on the same structures for 1099 steps of smaller fragments without spin. Its barriers differed from our DFT code's by a mean 0.004 eV (0.6% of their mean size), and by at most 0.03."], "outcome": "The top is a saddle that was converged on DFT's forces, with a negative curvature along its mode. DFT relaxations from its two sides gave the structures before and after it. Those could stop at 0.05 eV/Å, so either may be a shelf and no true minimum.", "top_above_the_reactants_eV": {"rev-vdW-DF2": 0.57, "r²SCAN+rVV10": 0.49, "optB88-vdW": 0.75, "RPBE": 0.91, "range": "0.42 eV, 62% of their mean size (0.26 eV without RPBE)"}, "reaction_energy_eV": {"rev-vdW-DF2": -0.33, "r²SCAN+rVV10": -0.4, "optB88-vdW": -0.23, "RPBE": -0.21, "range": "0.19 eV, 65% of their mean size (0.17 eV without RPBE)", "signs": "agree"}, "rates": {"about": "By transition-state theory, at kT/h over the highest in free energy of the top and the two sides, with no tunnelling, diffusion or count of equivalent paths. Where two fragments meet, a constant is per site, and is to be multiplied by both coverages. The adsorbate's atoms vibrate harmonically on a rigid slab, with imaginary modes and those under 50 cm⁻¹ raised to that, which understates the entropy of what is loosely bound.", "°C": [200, 300, 400], "forward": {"rev-vdW-DF2_zero_point_change_to_the_top_eV": -0.02, "rev-vdW-DF2_prefactor_over_the_top_at_300_°C_per_s": "1.5e+11", "log10_rate_constant_per_s": {"rev-vdW-DF2": [5.4, 6.4, 7.1], "r²SCAN+rVV10": [6.2, 7.1, 7.7], "optB88-vdW": [3.4, 4.8, 5.7], "RPBE": [1.7, 3.3, 4.5], "range": [4.5, 3.8, 3.2], "range_without_RPBE": [2.8, 2.3, 2.0]}}, "backward": {"rev-vdW-DF2_zero_point_change_to_the_top_eV": 0.01, "rev-vdW-DF2_prefactor_over_the_top_at_300_°C_per_s": "2.1e+11", "log10_rate_constant_per_s": {"rev-vdW-DF2": [1.6, 3.3, 4.5], "r²SCAN+rVV10": [1.8, 3.4, 4.6], "optB88-vdW": [0.8, 2.6, 3.9], "RPBE": [-0.7, 1.4, 2.9], "range": [2.5, 2.0, 1.7], "range_without_RPBE": [1.0, 0.8, 0.7]}}}, "in_rev-vdW-DF2": {"apart": {"AlH(CH3)2Cl*": "Cl to 1 Al; H to 1 Al", "AlH(CH3)Cl*": "Al to 3 Al and 1 Ta; Cl to 1 Al; H to 1 Al", "CH3*": "C to 1 Al"}, "along_the_path": {"before": {"eV_against_the_top_on_the_structures_mesh": -0.01, "parting_Al1–C2_Å": 2.23, "bonded": "Al to 2 Al and 1 Ta; C to 1 Al; Cl to 1 Al; H to 1 Al and 1 Ta"}, "top": {"eV_against_the_top_on_the_structures_mesh": 0.0, "parting_Al1–C2_Å": 2.51, "bonded": "Al to 2 Al and 1 Ta; C to 1 Al; Cl to 1 Al; H to 1 Al and 1 Ta"}, "after": {"eV_against_the_top_on_the_structures_mesh": -0.12, "parting_Al1–C2_Å": 3.52, "bonded": "Al to 2 Al and 1 Ta; C to 1 Al; Cl to 1 Al; H to 1 Ta"}}, "at_the_top": {"bonds_to_the_slab_Å": {"Al1–Al(s)": [2.71, 2.85], "Al1–Ta(s)": [2.78], "C2–Al(s)": [2.09], "Cl10–Al(s)": [2.46], "H11–Ta(s)": [1.85], "H11–Al(s)": [1.97]}, "own_bonds_Å": {"Al1–C2": 2.51, "Al1–C6": 1.97, "Al1–Cl10": 2.4, "Al1–H11": 1.88}, "bader_charge_e": -1.37, "bader_charges_e": {"Al1": 1.79, "C2": -0.79, "C6": -0.69, "Cl10": -0.86}, "work_function_eV": {"clean": 4.01, "with_it": 4.06}, "d_band_centre_of_the_bonded_atoms_when_clean_eV": 0.47, "largest_move_of_a_slab_atom_Å": 0.26, "wavenumbers_cm-1": "51i 58 80 107 134 154 171 184 194 243 257 267 402 526 559 603 630 655 679 811 1170 1201 1371 1389 1399 1406 1550 2835 2917 2920 2998 3006 3011", "structure_Å": "Al1 0.00 0.00 1.51; C2 -0.14 -2.40 2.24; H3 0.68 -1.83 2.73; H4 0.24 -3.44 2.29; H5 -1.01 -2.34 2.90; C6 -1.36 0.43 2.88; H7 -1.44 1.51 3.03; H8 -2.35 0.03 2.61; H9 -1.06 -0.02 3.84; Cl10 1.86 1.17 2.46; H11 1.41 -0.69 0.49; Ta(s) 0.74 -0.18 -1.16; Al(s) -0.67 2.08 -0.10; Al(s) -0.66 -2.44 0.22; Al(s) 2.12 1.98 0.14; Al(s) 2.18 -2.39 -0.11"}}, "run_times": ["a search for a fragment's poses with the learned potential PET-MAD (95 atoms): 512 s on 16 vCPUs (AMD EPYC).", "a search for a step's saddles with the learned potential PET-MAD (95 atoms): 1,281 s on 16 vCPUs (AMD EPYC).", "rev-vdW-DF2 search for a saddle and its ends in our DFT code, with the learned potential PET-MAD choosing the steps (95 atoms): 529 s on 16 vCPUs (AMD EPYC).", "rev-vdW-DF2 relaxation of a slab in our DFT code (84 atoms): 35 s on 16 vCPUs (AMD EPYC).", "rev-vdW-DF2 single point on a slab in our DFT code, with a search for lower electronic states, 3 runs (84 to 95 atoms): 18 to 522 s each on 16 vCPUs (AMD EPYC, Intel Xeon).", "r²SCAN+rVV10 single point on a slab in our DFT code, with a search for lower electronic states, 2 runs (84 to 95 atoms): 126 to 1,326 s each on 16 vCPUs (AMD EPYC, Intel Xeon).", "optB88-vdW single point on a slab in our DFT code, with a search for lower electronic states, 2 runs (84 to 95 atoms): 29 to 280 s each on 16 vCPUs (AMD EPYC, Intel Xeon).", "RPBE single point on a slab in our DFT code, with a search for lower electronic states, 2 runs (84 to 95 atoms): 28 to 78 s each on 16 vCPUs (AMD EPYC, Intel Xeon).", "searches for saddles and their ends with a learned potential, and not DFT (95 atoms): 9 s on one shared H100.", "rev-vdW-DF2 force constants of an adsorbate by finite differences in our DFT code, 2 runs (95 atoms): 454 to 755 s each on 16 vCPUs (AMD EPYC, Intel Xeon)."]}